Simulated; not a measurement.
{"subject": "A step of wet etching: the Ge–O bond of Ge(GeH₃)₃–OGeH₃, attacked in water by water, with 3 further water molecules", "context": "The cluster is a free molecule that stands for one site of germanium's native oxide, with no lattice to hold it. The etchant is met in rinses and every aqueous bath. Clusters and etchants are crossed systematically, so this needn't be a workable etch, and one step's rate isn't a film's etch rate.", "cluster_smiles": "[GeH3][Ge:1]([GeH3])([GeH3])[O:2][GeH3]", "etchant_smiles": "[OH2:3]", "numbered_atoms": "1 is the centre, 2 leaves it, and 3 or an atom like it attacks. Protons on N, O, S and halogens are free to move, so the names are of the starting forms.", "total_charge": 0, "method": {"search": "A learned potential (OrbMol-v2), with a correction for the solvent that we fitted to DFT, searched at random for the complexes, intermediates and saddles, with protons passing directly or by way of the other molecules. It kept only paths on which the named etchant breaks the named bond, though a water may bind the centre too, and which leave the cluster's other bonds whole. So an attack by another of the molecules, on another bond or on a capping group may be faster. Most of that search ran on a quicker network that we taught to copy the potential, which then refined the lowest. All structures are closed shells, so no path by way of radicals, or of the solid's own electrons and holes, was searched.", "structures_and_vibrations": "B3LYP-D4 in PySCF, in a C-PCM continuum of water with SMD's radii (but at least 2 Å for metals), then converged the lowest candidates, followed each saddle downhill to both its ends by relaxations in short steps, and gave the vibrations, by differences of its forces. Its basis is def2-SVP on H to F, and def2-TZVP on heavier atoms without the main groups' f functions, with diffuse functions on N, chalcogens and halogens. Every structure, vibration and energy here is from DFT or beyond. ", "energies": "Final energies are single points by PySCF, in the def2-TZVPD basis with density fitting, in SMD's continuum of water at 25 °C, with SMD18's radii for Br and I and at least 2 Å for each metal. Elements past Kr have def2's scalar-relativistic core potentials, and there is no other relativity, no spin–orbit coupling and no counterpoise correction. The second continuum is C-PCM, with 1.2 times the van der Waals radii (1.32 Å for H, and at least 2.4 Å for metals) and no surface tensions. The values in a vacuum are on the same structures. There most ions with two or more negative charges don't bind their last electrons, which only the basis holds in.", "charges_and_bond_orders": "Charges, Wiberg's bond orders (both in intrinsic atomic orbitals) and frontier levels are ωB97M-V's in SMD. Atoms are numbered by their lines in that point's own structure, and angles are in degrees.", "free_energies": "A free energy adds to each method's energy the zero-point and thermal terms of a rigid rotor and harmonic oscillator, with Grimme's free-rotor entropy for soft modes, at 1 mol/L. Each state is the lowest arrangement that was found for it, with no symmetry number or entropy of conformers, so values are for one bond. Changes of conformer and of hydrogen bonds, the moves of protons away from an intermediate's centre or within the reactants' and products' complexes, and a metal's uptake of water are all taken to be fast.", "barriers_and_rates": "The barrier is the largest rise in free energy along the path, from the separate reactants, their complex, or any intermediate that is reached before that rise's top. B3LYP-D4, with estimated thermal terms, judges which minima off the path are so reached. But where such a minimum seemed deep enough to raise the barrier, and its way in lay within about 30 kJ/mol of that top, ωB97M-V at 25 °C settles it for all methods. Every method's barrier is along the path that is lowest by ωB97M-V, which needn't be its own lowest. Rates are Eyring's, with no tunnelling or recrossing. The continuum is that of pure water at 25 °C at every temperature, which is a rough stand-in for a hot or concentrated bath, and its own entropy is counted in the energy. Bringing molecules together costs a gas's entropy here, so a barrier from the separate reactants probably grows too fast with temperature, by roughly 15 kJ/mol in 100 K, and these rates give no reliable activation energy."}, "known_errors": "These calculations missed their check against measurements, in every method. On 31 measured rates of molecules in water, ωB97M-V's barriers are 13 kJ/mol (17%) off on average, which is over a hundredfold in rate. It orders 49 of 53 clearly different pairs of molecules' rates rightly, but its differences are about as far off as the measured ones are large. Against 19 etch rates of Si, Ge and their compounds, each taken as one site's barrier, it's 27 kJ/mol (30%) off, and orders only 16 of 21 clear pairs rightly, so it doesn't predict selectivities. Its 22 activation energies are 30 kJ/mol (51%) too low on average. No molecule tested an oxidation, fluoride's attack on Si, or any bond of Si or Ge but Si–O, and nothing tested HfO₂, ZrO₂, a low-k film or any III–V compound but AlN. In our own tests, three new searches in place of the one, with an earlier and less thorough way of following them up, moved 102 barriers by 4 kJ/mol (6%) on average, 13 of them by over 10, and by at most 26. Converging and vibrating the structures again in a triple-zeta basis on every atom moved 21 smaller cases' barriers by 1.2 kJ/mol (1.4%) on average, and by at most 4. The forces leave out the grid's response. Adding it, on a finer grid, moved 34 structures' free energies by 0.3 kJ/mol on average (0.4% of a typical barrier), and by at most 3.", "separate_reactants": {"about": "The zero of every level is the cluster alone at 1 mol/L, and the etchant together with its waters at 13.8 mol/L, which is pure water's 55.3 shared among such clusters, each in the continuum.", "cluster": {"centre": "Ge3", "centre's_charge": 0.45, "centre's_neighbours": [{"atoms": "Ge3–O2", "group": "O(Ge), which leaves", "length_ang": 1.835, "bond_order": 0.74, "charge": -0.94, "hydrogen_bonds_accepted": 0}, {"atoms": "Ge3–Ge4", "group": "GeH₃", "length_ang": 2.442, "bond_order": 0.96, "charge": 0.28, "angle_from_the_leaving_atom": 103}, {"atoms": "Ge3–Ge5", "group": "GeH₃", "length_ang": 2.449, "bond_order": 0.95, "charge": 0.25, "angle_from_the_leaving_atom": 108}, {"atoms": "Ge3–Ge6", "group": "GeH₃", "length_ang": 2.45, "bond_order": 0.95, "charge": 0.25, "angle_from_the_leaving_atom": 108}], "highest_filled_eV": -8.904, "lowest_empty_eV": 1.01}, "etchant_with_its_waters": {"molecules": "4 H₂O", "highest_filled_eV": -11.552}}, "mechanism": "direct: no adduct of the new group was found to lie on the path", "lowest_path_found": [{"point": "the reactants' complex", "molecules": "Ge₅H₁₂O + 4 H₂O", "free_energy_at_25_C_kJ_per_mol": {"ωB97M-V": 9.2, "PBE0-D3(BJ)": 6.9, "r²SCAN-D4": 9.4, "LC-ωPBE-D3(BJ)": 6.5, "ωB97M-V in C-PCM": 26.5}, "energy_without_thermal_terms_by_ωB97M-V_kJ_per_mol": -38.4, "centre": "Ge2", "centre's_charge": 0.42, "centre's_neighbours": [{"atoms": "Ge2–O5", "group": "O(Ge), which leaves", "length_ang": 1.855, "bond_order": 0.7, "charge": -0.87, "hydrogen_bonds_accepted": 2}, {"atoms": "Ge2–Ge1", "group": "GeH₃", "length_ang": 2.448, "bond_order": 0.96, "charge": 0.27, "angle_from_the_leaving_atom": 107}, {"atoms": "Ge2–Ge3", "group": "GeH₃", "length_ang": 2.444, "bond_order": 0.97, "charge": 0.28, "angle_from_the_leaving_atom": 105}, {"atoms": "Ge2–Ge4", "group": "GeH₃", "length_ang": 2.449, "bond_order": 0.96, "charge": 0.27, "angle_from_the_leaving_atom": 106}], "imaginary_modes_counted_as_real_per_cm": ["67i"]}, {"point": "saddle 1", "what": "Between the two ends of its descents, Ge2–O9 forms, Ge2–O5 breaks, H24 moves from O7 to O5, H25 moves from O8 to O10, H27 moves from O9 to O8 and H28 moves from O10 to O7.", "unstable_mode_per_cm": "850i", "that_mode_mostly_changes": ["O10–H25", "O8–H25"], "free_energy_at_25_C_kJ_per_mol": {"ωB97M-V": 100.4, "PBE0-D3(BJ)": 100.8, "r²SCAN-D4": 92.4, "LC-ωPBE-D3(BJ)": 99.7, "ωB97M-V in C-PCM": 107.0}, "energy_without_thermal_terms_by_ωB97M-V_kJ_per_mol": 59.9, "centre": "Ge2", "centre's_charge": 0.37, "centre's_neighbours": [{"atoms": "Ge2–O5", "group": "OH(Ge), which leaves", "length_ang": 2.157, "bond_order": 0.35, "charge": -0.8, "hydrogen_bonds_accepted": 0}, {"atoms": "Ge2–Ge1", "group": "GeH₃", "length_ang": 2.447, "bond_order": 0.96, "charge": 0.3, "angle_from_the_leaving_atom": 88}, {"atoms": "Ge2–Ge3", "group": "GeH₃", "length_ang": 2.445, "bond_order": 0.97, "charge": 0.29, "angle_from_the_leaving_atom": 97}, {"atoms": "Ge2–Ge4", "group": "GeH₃", "length_ang": 2.448, "bond_order": 0.96, "charge": 0.31, "angle_from_the_leaving_atom": 91}, {"atoms": "Ge2–O9", "group": "OH₂", "length_ang": 2.263, "bond_order": 0.29, "charge": -0.74, "hydrogen_bonds_accepted": 0, "angle_from_the_leaving_atom": 172}], "other_changing_bonds": [{"atoms": "O7–H28", "length_ang": 1.021, "bond_order": 0.68}, {"atoms": "O8–H25", "length_ang": 1.174, "bond_order": 0.47}, {"atoms": "O8–H27", "length_ang": 1.519, "bond_order": 0.21}, {"atoms": "O9–H27", "length_ang": 1.038, "bond_order": 0.64}, {"atoms": "O10–H25", "length_ang": 1.265, "bond_order": 0.39}]}, {"point": "the products' complex", "molecules": "Ge₄H₁₀O + GeH₄O + 3 H₂O", "free_energy_at_25_C_kJ_per_mol": {"ωB97M-V": 21.2, "PBE0-D3(BJ)": 16.1, "r²SCAN-D4": 18.4, "LC-ωPBE-D3(BJ)": 19.0, "ωB97M-V in C-PCM": 29.8}, "energy_without_thermal_terms_by_ωB97M-V_kJ_per_mol": -33.1, "centre": "Ge2", "centre's_charge": 0.44, "centre's_neighbours": [{"atoms": "Ge2–O5", "group": "OH(Ge), which leaves", "length_ang": 3.82, "bond_order": 0, "charge": -0.87, "hydrogen_bonds_accepted": 1}, {"atoms": "Ge2–Ge1", "group": "GeH₃", "length_ang": 2.443, "bond_order": 0.97, "charge": 0.28}, {"atoms": "Ge2–Ge3", "group": "GeH₃", "length_ang": 2.447, "bond_order": 0.95, "charge": 0.25}, {"atoms": "Ge2–Ge4", "group": "GeH₃", "length_ang": 2.447, "bond_order": 0.96, "charge": 0.27}, {"atoms": "Ge2–O7", "group": "OH", "length_ang": 1.849, "bond_order": 0.72, "charge": -0.85, "hydrogen_bonds_accepted": 1}]}], "barrier": {"at_25_C_kJ_per_mol": {"ωB97M-V": 100.4, "PBE0-D3(BJ)": 100.8, "r²SCAN-D4": 92.4, "LC-ωPBE-D3(BJ)": 99.7, "ωB97M-V in C-PCM": 107.0}, "range_over_the_methods_kJ_per_mol": 14.6, "that_range_as_percent_of_ωB97M-V's_barrier": 15, "by_ωB97M-V_it_runs": "from the separate reactants to saddle 1", "its_parts_by_ωB97M-V_kJ_per_mol": {"energy_in_a_vacuum": 71.8, "the_continuum": -12.0, "zero_point_energy": -9.1, "thermal_enthalpy": -1.6, "minus_T_times_entropy": 51.2}, "the_same_rise_by_the_structures'_B3LYP-D4_kJ_per_mol": 94.4}, "rates": [{"celsius": 25, "barrier_by_ωB97M-V_kJ_per_mol": 100.4, "log10_of_the_rate_per_second_in_pure_water": {"ωB97M-V": -4.8, "PBE0-D3(BJ)": -4.9, "r²SCAN-D4": -3.4, "LC-ωPBE-D3(BJ)": -4.7, "ωB97M-V in C-PCM": -5.9}}, {"celsius": 80, "barrier_by_ωB97M-V_kJ_per_mol": 110.2, "log10_of_the_rate_per_second_in_pure_water": {"ωB97M-V": -3.4, "PBE0-D3(BJ)": -3.5, "r²SCAN-D4": -2.3, "LC-ωPBE-D3(BJ)": -3.3, "ωB97M-V in C-PCM": -4.4}}, {"celsius": 160, "barrier_by_ωB97M-V_kJ_per_mol": 124.4, "log10_of_the_rate_per_second_in_pure_water": {"ωB97M-V": -2.0, "PBE0-D3(BJ)": -2.1, "r²SCAN-D4": -1.1, "LC-ωPBE-D3(BJ)": -2.0, "ωB97M-V in C-PCM": -2.8}}], "net_reaction": {"about": "That bond's reaction with the neutral reagent, between separate molecules in the continuum with no explicit water, each at 1 mol/L but for water, which is pure. Against eight measured equilibria, ωB97M-V's net reactions are 28 kJ/mol (109%) too favourable for the four in which HF replaces a borate's OH, and 6 (47%) off on average for the rest.", "smiles": "O + [GeH3][O][Ge]([GeH3])([GeH3])[GeH3] >> [OH][GeH3] + [OH][Ge]([GeH3])([GeH3])[GeH3]", "free_energy_at_25_C_kJ_per_mol": {"ωB97M-V": -5.0, "PBE0-D3(BJ)": -4.1, "r²SCAN-D4": -5.6, "LC-ωPBE-D3(BJ)": -2.0, "ωB97M-V in C-PCM": -2.6}, "energy_without_thermal_terms_by_ωB97M-V_kJ_per_mol": 12.6}, "starts_in_the_search": 9458, "series": ["Ge–OGeH₃, with GeH₃ or OH on the centre, in which what changes is the number of OH groups on the centre", "Ge(GeH₃)₃–OGeH₃ with each etchant"], "structures_ang": {"the separate cluster": ["Ge 2.387 -1.507 -0.501", "O 1.353 -0.585 0.665", "Ge -0.249 0.225 0.286", "Ge -0.897 1.212 2.424", "Ge -1.813 -1.510 -0.451", "Ge 0.155 1.908 -1.448", "H 3.630 -1.904 0.311", "H 1.597 -2.738 -0.983", "H 2.737 -0.577 -1.678", "H -2.254 1.930 2.282", "H 0.157 2.238 2.891", "H -1.028 0.118 3.505", "H -3.243 -0.932 -0.512", "H -1.806 -2.697 0.536", "H -1.444 -2.039 -1.852", "H -1.063 2.850 -1.552", "H 0.382 1.256 -2.827", "H 1.399 2.751 -1.096"], "the reactants' complex": ["Ge -0.210 3.097 0.026", "Ge 0.375 0.878 -0.826", "Ge -1.507 -0.326 -1.817", "Ge 2.291 0.920 -2.350", "O 0.892 -0.147 0.632", "Ge 2.279 0.257 1.751", "O 0.974 -2.775 -0.117", "O -1.305 -0.984 2.084", "O -1.624 -3.332 0.572", "O -3.224 0.966 1.855", "H 1.053 3.938 0.300", "H -1.073 3.831 -1.021", "H -1.013 2.982 1.339", "H -2.665 -0.514 -0.821", "H -1.054 -1.707 -2.330", "H -2.014 0.501 -3.018", "H 1.852 1.490 -3.714", "H 3.433 1.797 -1.796", "H 2.827 -0.512 -2.560", "H 2.034 1.677 2.285", "H 2.199 -0.815 2.846", "H 3.573 0.170 0.926", "H 0.984 -1.817 0.135", "H 1.139 -2.780 -1.072", "H -0.518 -0.647 1.593", "H -1.532 -1.815 1.609", "H -0.700 -3.200 0.242", "H -2.189 -3.120 -0.187", "H -2.539 0.254 1.920", "H -2.737 1.732 1.517"], "saddle 1": ["Ge -0.646 -1.790 1.428", "Ge 0.750 -0.152 0.264", "Ge 3.081 -0.882 0.145", "Ge 0.346 2.101 -0.604", "O 0.101 -1.018 -1.602", "Ge 0.896 -0.951 -3.268", "O -2.416 -0.309 -1.435", "O -1.322 1.462 2.679", "O 1.123 0.885 2.240", "O -2.683 1.211 0.671", "H -0.163 -1.883 2.890", "H -2.150 -1.480 1.414", "H -0.415 -3.155 0.745", "H 3.265 -1.923 -0.977", "H 3.480 -1.523 1.490", "H 4.013 0.315 -0.127", "H -0.657 2.077 -1.769", "H -0.127 3.075 0.487", "H 1.703 2.607 -1.145", "H -0.222 -0.541 -4.234", "H 2.009 0.094 -3.138", "H 1.432 -2.365 -3.520", "H -2.992 -1.071 -1.272", "H -0.885 -0.791 -1.623", "H -1.975 1.336 1.711", "H -1.715 0.884 3.349", "H 0.149 1.129 2.504", "H -2.509 0.279 -0.606", "H -2.911 2.107 0.385", "H 1.442 0.272 2.920"], "the products' complex": ["Ge -1.826 1.048 -2.735", "Ge -1.492 0.336 -0.422", "Ge -0.797 -1.999 -0.197", "Ge -3.424 0.827 0.997", "O 2.301 0.691 -0.691", "Ge 2.362 0.548 -2.506", "O -0.116 1.408 0.192", "O -0.025 1.054 2.902", "O 2.864 -1.497 0.763", "O 1.670 -1.063 3.174", "H -0.897 0.292 -3.704", "H -3.287 0.771 -3.143", "H -1.554 2.561 -2.862", "H -0.495 -2.336 1.277", "H -1.939 -2.919 -0.682", "H 0.460 -2.301 -1.038", "H -3.780 2.328 0.940", "H -3.127 0.455 2.467", "H -4.649 0.014 0.529", "H 3.863 0.524 -2.828", "H 1.652 1.776 -3.098", "H 1.667 -0.760 -2.918", "H 1.395 0.966 -0.376", "H -0.051 1.320 1.178", "H 0.576 0.276 3.032", "H -0.913 0.724 3.110", "H 2.393 -2.226 0.331", "H 2.662 -0.701 0.198", "H 2.384 -0.890 3.805", "H 2.123 -1.226 2.306"]}, "run_times": ["search by a learned potential (OrbMol-v2) plus a model of solvation (30 atoms): 1,023 s on 32 vCPUs (AMD EPYC).", "convergence of saddles, with the descents to their ends, by B3LYP-D4 in C-PCM water, in PySCF, 3 runs (30 atoms): 1,803 to 2,301 s each on 16 vCPUs (AMD EPYC).", "relaxation of the lowest candidates by B3LYP-D4 in C-PCM water, in PySCF, 2 runs (30 atoms): 812 to 983 s each on 16 vCPUs (AMD EPYC).", "vibrations by B3LYP-D4 in C-PCM water, in PySCF, 3 runs (30 atoms): 1,187 to 1,654 s each on 32 vCPUs (AMD EPYC, Intel Xeon).", "search by a learned potential (OrbMol-v2) plus a model of solvation, 3 runs (12 to 18 atoms): 31 to 287 s each on 16 vCPUs (AMD EPYC).", "relaxation of the lowest candidates by B3LYP-D4 in C-PCM water, in PySCF, 2 runs (15 to 18 atoms): 80 to 352 s each on 8 vCPUs (AMD EPYC).", "vibrations by B3LYP-D4 in C-PCM water, in PySCF, 2 runs (15 to 18 atoms): 257 to 537 s each on 16 vCPUs (AMD EPYC).", "relaxation of the lowest candidates by B3LYP-D4 in C-PCM water, in PySCF, 3 runs (3 to 12 atoms): 17 to 133 s each on 4 vCPUs (AMD EPYC).", "vibrations by B3LYP-D4 in C-PCM water, in PySCF, 3 runs (3 to 12 atoms): 7 to 235 s each on 4 vCPUs (AMD EPYC, Intel Xeon).", "search by a learned potential (OrbMol-v2) plus a model of solvation, 2 runs (3 to 6 atoms): 10 to 14 s each on 4 vCPUs (AMD EPYC).", "def2-TZVPD single points in PySCF, in four functionals in SMD water, and in ωB97M-V also in C-PCM and a vacuum, 3 runs (30 atoms): 792 to 844 s each on 8 vCPUs (AMD EPYC).", "def2-TZVPD single points in PySCF, in four functionals in SMD water, and in ωB97M-V also in C-PCM and a vacuum, 5 runs (3 to 18 atoms): 18 to 610 s each on 4 vCPUs (AMD EPYC)."]}